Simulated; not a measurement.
{"formula": "Mn3AuN", "space_group": "Pm-3m", "property": "relaxed structure and formation energy", "method": {"name": "r²SCAN", "program": "our DFT code", "known_error": "On magnetic metals in our tests, it missed measured formation enthalpies by 0.08 eV per atom and volumes by 2% on average."}, "notes": ["A learned potential took the relaxation's first steps, and DFT finished it. No distortion of lower symmetry was looked for, except any that an order of spins or orbitals brings, so the crystal may be unstable against one.", "The values with spin–orbit coupling rest on a further run, with no atom moved and the spins started along c. All the others leave it out. In our tests on six compounds, our DFT code and VASP differed by 0.01 eV per atom on average in the coupling's effect on the formation energy.", "The hull is built from a list of measured and predicted phases of these elements, in the same method. Most of those were relaxed by a learned potential and then loosely by DFT, which in a few left the potential's cell as it was.", "In our tests the cohesive energies of 22 transition metals missed by 0.4 eV per atom on average, and a compound carries its elements' errors in proportion.", "The states at the Fermi level are averaged over about 0.1 eV.", "The formation energy is relative to antiferromagnetic δ-Mn (lower in r²SCAN than its usual form), fcc Au and N₂ molecules.", "Our list of phases has no other structure of this formula, so none was compared.", "The relaxed crystal is itself among the listed phases, one from the Materials Project.", "r²SCAN can give a metal moments that are too large, or that the real one lacks, and can choose the wrong order.", "r²SCAN's large moments on Mn made several metals' volumes over 5% too large in our tests."], "caution": "Some of these results are doubtful; see the notes after them.", "values": {"formation_energy_eV_per_atom": -0.504, "energy_above_hull_meV_per_atom": 0, "cohesive_energy_eV_per_atom": 4.08, "band_gap_eV": 0.0, "states_at_fermi_level_per_eV_per_atom": 0.27, "unenhanced_sommerfeld_coefficient_mJ_per_K2_per_mol_of_atoms": 0.63, "density_g_per_cm3": 9.63, "volume_Å3_per_atom": 12.96, "magnetic_order": "ferromagnetic", "kind_of_order_is_decided_in_this_method": false, "net_moment_μB_per_formula_unit": 10.98, "formation_energy_with_spin_orbit_eV_per_atom": -0.518, "band_gap_with_spin_orbit_eV": 0.0, "states_at_fermi_level_with_spin_orbit_per_eV_per_atom": 0.27, "dimensions_of_bonding": 3, "is_polar": false, "nearest_neighbours_Å": {"Mn–N": 2.01, "Mn–Au": 2.84}, "neighbours": {"Mn": "2 N at 2.01 Å (180° apart), 8 Mn at 2.84 Å and 4 Au at 2.84 Å", "Au": "12 Mn at 2.84 Å [cuboctahedron]", "N": "6 Mn at 2.01 Å [NMn₆ octahedron]"}, "lowest_mixture_of_other_formulas": [{"formula": "Mn3N2", "space_group": "I4/mmm", "share_of_atoms": 0.5, "formation_energy_eV_per_atom": -0.585, "structure_is_from": "the Materials Project"}, {"formula": "Mn2Au", "space_group": "I4/mmm", "share_of_atoms": 0.3, "formation_energy_eV_per_atom": -0.344, "structure_is_from": "the Materials Project"}, {"formula": "MnAu", "space_group": "P4/mmm", "share_of_atoms": 0.2, "formation_energy_eV_per_atom": -0.345, "structure_is_from": "the Materials Project"}], "energy_above_that_mixture_meV_per_atom": -39}, "structure": {"cell": {"a": 4.017}, "sites": [["Mn", "3c", 0, 0.5, 0.5], ["Au", "1a", 0, 0, 0], ["N", "1b", 0.5, 0.5, 0.5]], "relaxed_in": "r²SCAN", "before_relaxation": {"source": "a calculated one from the Materials Cloud three-dimensional crystals database, as copied in the data set Massive Atomic Diversity", "space_group": "Pm-3m", "cell": {"a": 3.923}, "sites": [["Mn", "3c", 0, 0.5, 0.5], ["Au", "1a", 0, 0, 0], ["N", "1b", 0.5, 0.5, 0.5]]}}, "notes_on_the_results": {"notes": ["The magnetic order is undecided, since the lowest states are too close to rank with confidence.", "Its electrons could fill whole bands, but these overlap the next by at least 1.23 eV."]}, "run_times": {"relaxation_and_ground_state": ["Our DFT code, r²SCAN single point, 10 runs (spin-polarised): from 3 s (5 atoms, 128 k-points) to 60 s (5 atoms, 1,296 k-points) on 4 vCPUs, summing to 2.9 min.", "Our DFT code, r²SCAN single point (10 atoms, 864 k-points, spin-polarised): 34 s on 16 vCPUs (Intel Xeon).", "Our DFT code, r²SCAN relaxation (5 atoms, 686 k-points, spin-polarised, 5 steps): 22 s on 4 vCPUs (AMD EPYC).", "Our DFT code, r²SCAN relaxation, 2 runs (spin-polarised, 6 steps): 17 s (5 atoms, 9×9×9 k-mesh) and 28 s (10 atoms, 294 k-points) on 16 vCPUs (AMD EPYC).", "Our DFT code, r²SCAN single point with band energies (5 atoms, 12×12×12 k-mesh, bands at 140 k-points, spin-polarised): 62 s on 4 vCPUs (Intel Xeon).", "Our DFT code, r²SCAN single point with density of states (5 atoms, 7×7×7 k-mesh, 14×14×14 k-mesh for the density of states, spin-polarised): 13 s on 4 vCPUs (AMD EPYC).", "Our DFT code, r²SCAN+SOC single point with density of states (5 atoms, 7×7×7 k-mesh, 14×14×14 k-mesh for the density of states): 2.0 min on 4 vCPUs (Intel Xeon 6975P-C).", "Together these used 47 vCPU-minutes."]}}